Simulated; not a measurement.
{"formula": "Zn(HSeO3)2", "space_group": "P2_1/c", "property": "refractive index and optical absorption", "method": {"name": "r²SCAN by independent particles, moved to HSE06's gap, without excitons, local fields, phonons or spin–orbit coupling", "program": "dft", "known_error": "In our tests on 54 crystals with direct gaps over 1.2 eV, it missed the refractive index measured below the gap by 3% on average, while Abbe numbers were about a quarter too high, and absorption near the edge was often only half the measured."}, "notes": ["Local fields, which are strong in a molecule or a molecular ion, would lower the index most along its bonds, and can halve the birefringence.", "Coordinates of k are in the reciprocal axes of the conventional cell.", "The remaining notes are on the crystal's structure and ground state.", "The gap in r²SCAN is typically 20 to 30% too narrow, by our tests."], "structure": {"cell": {"a": 5.568, "b": 5.313, "c": 10.403, "beta": 120.66}, "sites": [["Zn", "2a", 0, 0, 0], ["H", "4e", 0.301, 0.034, 0.5327], ["Se", "4e", 0.3195, 0.6878, 0.3335], ["O", "4e", 0.1626, 0.5651, 0.7237], ["O", "4e", 0.2669, 0.742, 0.4784], ["O", "4e", 0.3202, 0.2088, 0.5742]], "relaxed_in": "r²SCAN", "starting_structure": "a guess, made by putting other elements into another crystal's structure, and relaxing or resizing it with learned potentials"}, "values": {"refractive_index_at_long_wavelengths": 1.8, "electronic_permittivity": 3.25, "refractive_index_at_589_nm": 1.83, "refractive_index_at_589_nm_by_polarisation": {"along b": 1.77, "at 23° from a": 1.86, "at 54° from c": 1.87}, "birefringence_at_long_wavelengths": 0.092, "birefringence_at_589_nm": 0.101, "abbe_number": 42, "onset_of_direct_absorption_at_1_per_μm_eV": 6.16, "onset_above_band_gap_eV": 0.27, "onset_of_direct_absorption_at_10_per_μm_eV": 6.32, "direct_absorption_at_589_nm_per_μm": 0, "efficiency_of_an_ideal_solar_cell_0.5_μm_thick_by_direct_absorption_percent": 0.0}, "ground_state": {"method": "r²SCAN", "program": "dft", "energy_above_hull_meV_per_atom": 0, "magnetic_order": "none"}, "notes_on_the_results": {"notes": ["Every transition is moved up by 1.23 eV, which makes the least direct gap 5.92 eV, as in HSE06. The band gap in HSE06 is 5.90 eV, and without phonons nothing is absorbed between the two.", "The transition across r²SCAN's least direct gap, at the zone-boundary point k = (0.5, 0, 0), is forbidden or nearly so: its Kane energy 2|p|²/m is under 0.01 eV. The first transition at that point whose mean Kane energy is 1 eV or more lies 0.42 eV higher.", "Some polarisation reaches 1 per μm at 6.10 eV, and at 6.20 eV all of them do, a spread of 0.10 eV. The first polarisation lies at 7° from c and the last nearly perpendicular to the bc plane, 87° apart.", "Up to 13 eV, the mean ε₂, smoothed by 0.1 eV, has peaks of 3.8 at 7.5 eV and 4.4 at 8.1 eV.", "The onsets share the error of HSE06's gap. In our tests on crystals other than halides to which it gave 4 to 6 eV, HSE06 missed 14 measured band gaps by 0.4 eV on average, nearly always too narrow, and 28 edges of absorption by as much, either way."]}, "run_times": {"this_property": ["HSE06 single point with band energies (22 atoms, 24 k-points, bands at 5 k-points): 36 s on 16 vCPUs (Intel Xeon).", "r²SCAN single point with independent-particle optics (22 atoms, 72 k-points, 36-point k-mesh for the optics, 142 bands, k·p interpolation between the k-points): 2.2 min on 4 vCPUs (Intel Xeon).", "r²SCAN single point with independent-particle optics (22 atoms, 72 k-points, 1 k-point for the optics, 40 empty bands): 44 s on 4 vCPUs (Intel Xeon).", "Together these used 21 vCPU-minutes."]}}